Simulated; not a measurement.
{"formula": "BeZnSi2As4", "space_group": "I-4", "property": "point defect", "of": {"defect": "O on As's site"}, "method": {"name": "r²SCAN supercell at one k-point, searched from several starting structures in PBEsol, corrected for its size, and set against HSE06's band edges", "program": "VASP 6.6.1, with our DFT code for the band edges and the permittivity, and pydefect 0.10.1 for the correction", "known_error": "Twenty donors' levels were 0.15 eV from measured ones on average, but the seven deeper than 0.1 eV were 0.4 off and the worst 1.4; formation energies were 0.5 eV off for Schottky and Frenkel pairs, nearly all in halides, and a like calculation of neutral oxygen vacancies was 0.8 eV off."}, "notes": ["Charges from +1 to −1 were calculated, in a supercell of 48 atoms whose images lie 10.2 Å apart. There, at one mean-value k-point, away from Γ, VASP relaxed nine defect structures with PBEsol, and then, with r²SCAN, the best at each charge that the defect held. A relaxation stops, often at its first step in the second functional, once it is predicted to gain under 4 meV more in the first or 8 meV in the second, and that gain is counted. One that runs out of steps may have up to 50 meV left. The size correction (after Kumagai and Oba) uses a static permittivity of 11.5 to 11.7 by axis.", "O₂ is taken as no richer than at 1000 K and 1 bar, and all else is at 0 K.", "Only the nearest neighbours are listed, so longer bonds may be left out.", "The remaining notes are on the crystal's structure and ground state.", "The gap in r²SCAN is typically 20 to 30% too narrow, by our tests."], "values": {"host_band_gap_eV": 1.76, "stable_charges": [1, -1], "transition_levels": [{"charges": "+1/-1", "above_valence_band_eV": 0.81, "below_conduction_band_eV": 0.95}], "formation_energy_with_fermi_level_at_valence_band_top_eV": {"+1": 2.66, "-1": 4.28}, "formation_energy_with_fermi_level_in_mid_gap_eV": 3.4, "growth_for_these_energies": {"favours_the_defect": "most", "chemical_potentials_from_elements_at_0_K_eV": {"O": -5.11, "As": -0.09}, "in_equilibrium_with": ["the phases into which the crystal would decompose, in its place", "solid BeSiAs₂ from the Materials Project", "solid SiAs (structure by analogy)", "solid BeO from the Materials Project"]}}, "structure": {"cell": {"a": 5.464, "c": 10.814}, "sites": [["Be", "2a", 0, 0, 0], ["Zn", "2c", 0, 0.5, 0.25], ["Si", "2b", 0, 0, 0.5], ["Si", "2d", 0, 0.5, 0.75], ["As", "8g", 0.2374, 0.248, 0.8802]], "relaxed_in": "r²SCAN", "starting_structure": "a calculated one from the Open Quantum Materials Database"}, "ground_state": {"method": "r²SCAN", "program": "our DFT code", "energy_above_hull_meV_per_atom": 10, "magnetic_order": "none"}, "notes_on_the_results": {"notes": ["Aligned by the mean electrostatic potential, HSE06's valence-band top lies 0.23 eV below r²SCAN's, and its conduction-band bottom 0.12 eV above r²SCAN's, whose gap is 1.42 eV with the supercell's settings. Unless it is said below, a deep level stays put while those edges move, so its depth changes by that edge's shift.", "The level (+1/−1) takes more than one electron at once (negative U), and there the charge 0 lies 0.16 eV higher with its hole self-trapped (and its self-interaction taken out).", "At a charge of +1, it has 2 Si at 1.71 Å, where As had 1 Be at 2.28 Å, 2 Si at 2.37 Å and 1 Zn at 2.42 Å (of which 1 Be is now 3.49 Å away and 1 Zn is now 3.23 Å away), and lies 0.9 Å off the site. At a charge of −1, it has 1 Be at 1.57 Å, 1 Si at 1.64 Å and 1 Zn at 2.59 Å, where As had 1 Be at 2.28 Å, 2 Si at 2.37 Å and 1 Zn at 2.42 Å (of which 1 Si is now 3.06 Å away), and lies 1.0 Å off the site, and one Zn atom has moved 1.0 Å towards the defect's site.", "These energies put the crystal 10 meV per atom above its competing phases of other formulas, which is within the functional's error, so it is taken as level with them, which narrows the chemical potentials' range or fixes them.", "The following capture's numbers are only for information, and aren't settled, since one of its two states is never stable. At a charge of 0 the defect can capture an electron from the conduction-band bottom, which frees 1.11 eV. The atoms then move, by 9.8 amu^½ Å in mass-weighted distance, and give 0.62 eV to phonons, so the emission peaks at 0.49 eV. Of that relaxation, 0.06 eV is the correction for the cell's size, mostly for the ions' polarisation beyond it. The motion and its forces are only those within the cell. By the forces that set off that motion, the phonons' mean energy is 32 meV, and so the Huang–Rhys factor is 19. That makes the band 0.33 eV wide at half its height in the cold, and 0.45 eV at 300 K. The two states' parabolas cross 0.10 eV up, which is the classical barrier to capture without light. Any error in HSE06's gap passes into these energies. This capture is at the level (0/−1), 0.65 eV above the valence-band top and 1.11 eV below the conduction-band bottom. That isn't among the levels above, since the state at a charge of 0 misses being stable by 0.16 eV where it comes nearest. In that state the hole traps itself. 34% of its orbital is on one Si, with 17% in all on two As and 6% on one O nearby. The Si's 3 bonds to As, of 2.36 to 2.50 Å, shorten by between 0.01 and 0.12 Å. The Si moves 0.23 Å relative to those neighbours. Farther out, one Zn at 2.58 Å moves most, by 1.12 Å outwards.", "With the Fermi level at the valence-band top, the formation energy is 3.63 eV at a charge of 0. By these runs that charge is never stable."]}, "run_times": {"this_property": ["Our DFT code, r²SCAN single point (8 atoms, 75 k-points): 8 s on 4 vCPUs (AMD EPYC).", "Our DFT code, HSE06 single point with band energies (8 atoms, 5×5×5 k-mesh, bands at 4 k-points): 80 s on 16 vCPUs (AMD EPYC).", "Our DFT code, r²SCAN single point with band energies (8 atoms, 128 k-points, bands at 4 k-points): 11 s on 4 vCPUs (AMD EPYC).", "Our DFT code, r²SCAN DFPT Γ-point phonons, permittivity and Born charges with their ground state (8 atoms, 128 k-points, 432-point k-mesh for the density and further k-points of its own for the field's response): 55 s on 16 vCPUs (AMD EPYC).", "pydefect, finite-size charge corrections, 11 runs: 2 to 3 s each on 4 vCPUs (AMD EPYC), summing to 30 s.", "Its runs, timed or not, include those on the perfect crystal, and any on an element, but not those behind its hull of competing phases."]}}